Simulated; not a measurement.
{"property": "adsorption energy", "adsorbate": "SiHMe3", "adsorbate_name": "trimethylsilane", "adsorbate_formula": "C3H10Si", "surface": "bare Cu(111)", "series": ["Adsorption of trimethylsilyl compounds, Me3SiX, on bare Cu(111), changing the group X", "Adsorption of the methylsilanes on bare Cu(111), changing the number of methyl groups", "Adsorption of SiHMe3 on the close-packed faces of bare metals, changing the metal", "Adsorption of SiHMe3 on the metals, nitrides and oxides that meet in selective deposition, changing the surface"], "definition": "The energy of the slab with one adsorbate, less those of the relaxed clean slab and the free adsorbate, so that a negative one means binding. It has no zero-point, thermal or spin–orbit term.", "method": "Plane-wave PAW DFT, with a dipole correction and Gaussian smearing of 0.2 eV, extrapolated to none. r²SCAN+rVV10 relaxed the slabs at a cutoff of 570 eV with a shifted 2×2 mesh, and their energies are single points with a shifted 4×4 mesh. rev-vdW-DF2 and vdW-DF2 each relaxed the lowest structure and its references again, with no search of its own (so a looser form may be lower in it) and with the slab scaled to its own lattice, at 510 eV (570 for vdW-DF2). The free adsorbate is in a box, at Γ with 0.01 eV of smearing, relaxed from a conformer that the learned potential OrbMol chose. The DFT code's cutoffs are the middle of a smooth edge, and its single points have its search for lower electronic states. The slab's runs have no spin.", "slab": "The slab was cut from the bulk crystal, with 4 atomic layers. The lowest 2 are held at the bulk's places. Its cell has 64 Cu, and one adsorbate on one side, which is 1.14 per nm².", "search": "The learned potential PET-MAD with D3 and another learned potential proposed poses from 240 starts and 48 further moves. DFT took a few steps in 10 trials, and went on to relax 5. The search was for the whole molecule, and didn't look for its reactions, whose products may lie much lower. Starts were put in contact, so a barrier may lie between the gas and a structure here.", "known_errors": "Against 16 measured energies of NH₃ and small organic molecules on Cu, Ag, Au and Pt, r²SCAN+rVV10 failed our check. It missed them by 0.22 eV on average (31% of their mean), always binding too strongly, and changes between like cases by 0.22 eV (42%). The other methods' errors in the energies were 11% in rev-vdW-DF2, 34% in vdW-DF2 and 55% in RPBE (4 cases). None of those adsorbates had Si. Against the RPA on its own structures, on Cu, Ru, Mo and TiN, r²SCAN+rVV10 bound molecules more strongly by 0.42 eV on average (44%, in 38 cases), and atoms and radicals by 0.45 eV (12%, in 17). rev-vdW-DF2 did so by 21% and 13%. In 70 random cases, two searches that were at least as thorough as this one differed by over 0.05 eV in five (by up to 1.2 eV, or about 50%), and in a sixth only one of them found a minimum with the molecule whole. So a lower structure is missed in a few per cent or more. In 25 cases, 1.3 to 2 times the area moved the energy by 0.02 eV on average (1%), and 0.19 at most. On ten metallic faces two more held layers moved CO's and O's energies by 0.06 eV on average (2%), and by 0.13 at most.", "adsorption_energy_eV": {"r²SCAN+rVV10": -0.68, "rev-vdW-DF2": -0.54, "vdW-DF2": -0.4}, "agreement": "The 3 functionals agree on the sign. They span 0.28 eV, or 41% of r²SCAN+rVV10's value.", "log10_of_the_desorption_rate_per_s": {"about": "Only an estimate, which takes the binding energy for the barrier. Its prefactor of 1e16 per second is assumed, and could be off by two or three powers of ten. Each 0.1 eV of error in the energy is about another, and r²SCAN+rVV10 mostly binds too strongly, so the true rate is probably higher, and may lie outside the range. A reaction may come first.", "150 °C": {"r²SCAN+rVV10": 8, "range_over_the_functionals": [8, 11]}, "300 °C": {"r²SCAN+rVV10": 10, "range_over_the_functionals": [10, 12]}}, "in_r²SCAN+rVV10": {"geometry": {"about": "A bond here is a distance within 0.4 Å of the sum of two covalent radii, or 0.3 Å with H.", "binding": "1 of its H is bonded to 1 Cu of the surface.", "bonds_to_the_surface": {"adsorbate H (which had bonds to 1 Si) to surface Cu": {"ang": [1.69], "bond_index_ICOBI": [0.08]}}, "height_of_its_lowest_Si_over_the_outermost_Cu_ang": 3.13, "its_most_changed_bonds_free_and_adsorbed_ang": {"Si–H": [[1.492, 1.548]]}, "largest_move_in_the_slab_but_for_H_ang": {"Cu": 0.06}, "shortest_distance_to_its_periodic_images_ang": 5.19}, "parts_of_the_energy_eV": {"straining_the_slab": 0.02, "straining_the_adsorbate": 0.07, "between_its_periodic_images_without_the_slab": 0.0, "joining_the_two_in_those_shapes": -0.77}, "rVV10's_term_within_the_whole_eV": -0.38, "bader_charges_e": {"net_on_the_adsorbate's_atoms": 0.04, "at_its_closest_bonds_before_and_after": {"adsorbate H (which had bonds to 1 Si)": [-0.72, -0.66], "surface Cu": [-0.03, 0.06]}}, "dipole_of_the_free_adsorbate_debye": 0.62, "work_function_clean_and_covered_eV": [4.93, 3.93], "d_band_centre_of_the_clean_site_from_the_fermi_level_eV": {"Cu": -2.6}, "other_relaxed_structures": [{"binding": "No atom of it is within bonding distance of the surface, and it has no ordinary hydrogen bond.", "energy_from_the_same_zero_eV": -0.44}], "structure": {"about": "In Å, from the slab's nearest atom, with z along the outward normal.", "cell_ang": [[10.07, 0.0, 0.0], [-5.035, 8.721, 0.0], [0.0, 0.0, 27.0]], "adsorbate": ["Si -0.02 0.03 3.07", "H -0.04 -0.49 1.61", "C 1.54 1.02 3.33", "H 2.42 0.46 3.03", "H 1.65 1.27 4.39", "H 1.52 1.95 2.76", "C -0.01 -1.57 4.02", "H 0.87 -2.17 3.77", "H -0.90 -2.16 3.78", "H -0.01 -1.39 5.10", "C -1.56 1.03 3.36", "H -2.46 0.47 3.07", "H -1.65 1.29 4.42", "H -1.55 1.96 2.78"], "nearest_atoms_of_the_slab": ["Cu 0.00 0.00 0.00", "Cu -1.28 -2.20 -0.07", "Cu 1.27 -2.20 -0.07", "Cu 1.26 2.20 -0.07", "Cu -1.27 2.20 -0.07", "Cu -2.54 0.00 -0.07", "Cu 2.54 0.00 -0.07", "Cu 3.78 2.18 -0.06", "Cu -3.78 2.18 -0.06", "Cu 0.01 -1.45 -2.08", "Cu 2.52 4.36 -0.05", "Cu -2.52 4.36 -0.05"]}}, "as_the_other_functionals_relaxed_it": {"rev-vdW-DF2": {"lattice_longer_by_percent": 1.3, "bond_from_its_H_to_Cu_ang": 1.73}, "vdW-DF2": {"lattice_longer_by_percent": 5.4, "bond_from_its_H_to_Cu_ang": 1.88}}, "orbital_levels_from_the_vacuum_eV": {"about": "An empty level within 1.2 eV of the vacuum is left out.", "r²SCAN+rVV10": {"free_adsorbate": {"highest_filled": -7.49}}}, "runs_below": "They are those on the slab with its adsorbate, and any that ran out of memory. The references' had like inputs, and are left out with their warnings. The first steps were stopped after six on purpose, which the DFT code can call a failure.", "run_times": ["relaxations with a learned potential, and not DFT (78 atoms): 7 s on one shared H100.", "search for poses with the learned potential PET-MAD-S 1.6.0 and D3 (78 atoms): 825 s on 16 vCPUs (AMD EPYC).", "r²SCAN+rVV10 first steps from several poses in the DFT code, 3 runs (78 atoms): 489 to 1,094 s each on 8 vCPUs (AMD EPYC).", "r²SCAN+rVV10 relaxation, 5 runs (78 atoms): 59 to 761 s each on 8 vCPUs (AMD EPYC).", "r²SCAN+rVV10 single point, 2 runs (78 atoms): 305 to 551 s each on 16 vCPUs (AMD EPYC).", "rev-vdW-DF2 relaxation (78 atoms): 555 s on 8 vCPUs (AMD EPYC).", "rev-vdW-DF2 single point (78 atoms): 100 s on 16 vCPUs (AMD EPYC).", "vdW-DF2 relaxation (78 atoms): 722 s on 8 vCPUs (AMD EPYC).", "vdW-DF2 single point (78 atoms): 113 s on 16 vCPUs (AMD EPYC)."]}